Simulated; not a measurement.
{"property": "core-level binding energies and their shifts (XPS)", "surface": "bare monoclinic ZrO₂(-111)", "species": "H2O (water), adsorbed whole. Its O is bonded to 1 Zr of the surface. It donates 1 hydrogen bond.", "structure_from": "r²SCAN+rVV10 in our DFT code relaxed it, after a search with a learned potential. It's the lowest structure found in which the adsorbate stays whole, but the search also met a lower product of a reaction. In that functional it lies at -1.34 eV from the clean slab and the free adsorbate.", "series": ["Core levels after adsorption of the hydrides of C, N, O and F on bare monoclinic ZrO₂(-111), changing the element", "Core levels after adsorption of the hydrides of group 16 on bare monoclinic ZrO₂(-111), changing the element", "Core levels after adsorption of water and the alcohols, ROH, on bare monoclinic ZrO₂(-111), changing the group R", "Core levels after adsorption of OHx on bare monoclinic ZrO₂(-111), changing the number of H", "Core levels after adsorption of oxidants on bare monoclinic ZrO₂(-111), changing the oxidant", "Core levels after adsorption of H2O on bare oxides, changing the oxide", "Core levels after adsorption of H2O on monoclinic ZrO₂(-111), changing how the surface is ended"], "slab": "The slab was cut from the bulk crystal, with 3 trilayers, of which the lowest is held. Its back is bare and relaxed. Here its cell has 73 O, 36 Zr and 2 H in all, on 1.33 nm², which makes 0.75 of the added species per nm².", "definition": "A binding energy is the energy that takes one electron out of that atom's core shell, with the other electrons relaxed and the nuclei held, as in the main line of an X-ray photoelectron spectrum (XPS). It counts from the clean face's vacuum level, with the substrate's own lines held where they are on the clean face, as spectra are aligned in practice. A measured spectrum counts from the sample's Fermi level, and so lies several eV lower, so it's the distances between the lines here, the substrate's included, that compare with one. A shift is this line less the other, so that a positive one is a higher binding energy. Its initial-state part is the change in the depth of the shell's Kohn–Sham level without a hole, and its final-state part is the rest, which is negative where the hole is better screened. Satellites, multiplets and vibrations are left out.", "method": "Plane-wave PAW DFT in VASP 6.6.1, in r²SCAN, HSE06 and PBEsol, all on that one structure, with a cutoff of 450 eV, real-space projectors, Gaussian smearing of 0.05 eV, the Γ point, and the Coulomb kernel cut off across the vacuum. The PAW files are O, Zr_sv and H. Each energy is the difference of two self-consistent total energies, with and without the hole (ΔSCF). The hole is spherical and has no spin, and the rest of the core is frozen. The runs have no spin. The electron leaves the slab. Our own classical correction turns the thin slab, with a hole in every cell, into a thick solid with one hole. It treats the hole as a charge in a layered dielectric (after Komsa and Pasquarello, Phys. Rev. Lett. 110, 095505, 2013), whose permittivity is the slab's own answer to a field in r²SCAN. With a hole the bands' fillings are held, with few or no empty bands, so VASP's warnings of too few bands and of their order are expected. The energy is minimised until a step gains under 3 meV, or for at most 16 steps (twice, if those still gain over 30), in PBEsol from the ground state's orbitals, and then in each other functional from the last one's. That aims at the state which grows out of the ground state, though where the hole pulls an empty level down, electrons can drift into it. Charges are Bader's, from critic2, and count the hole's own. They're only a rough guide to a shift, since a hole makes its atom's basin swell, and the border between two atoms of one element moves easily. So a species' gain of Bader electrons overstates what the hole draws from the slab, most of all where its atom is bonded to the surface. A bond here is a distance within about 0.4 Å of the sum of two covalent radii.", "scale": "The calculation gives only differences, so each functional is made to match one measured line of each element, which no shift depends on: O 1s at 539.9 eV in H2O gas (as given by Ozaki et al., 2016); Zr 3d5/2 at 178.8 eV from the Fermi level in zirconium (as given by the X-Ray Data Booklet), with HSE06 made to match r²SCAN on ZrCl4 gas instead. ", "known_errors": "Our lab check was on OH, water and small molecules on oxides, half of them on TiO₂. r²SCAN missed 14 measured shifts between two lines of one element in one sample by 0.30 eV on average, or 11% of their mean size (HSE06 by 0.31 eV and PBEsol by 0.29 eV), and by 1.1 at most, and had the right sign in 14 of the 14 of 0.2 eV or more. It missed 4 distances between lines of unlike elements by 0.34 eV on average, or 0.16% (HSE06 by 0.26 eV and PBEsol by 0.53 eV), and by 0.5 at most. That met our own marks. It had no case like this one, with such a species on this sort of substrate, so these values' errors may be larger. A transition metal's own line in a compound is less sure: r²SCAN missed 6 measured shifts of Ti, Cr, Fe and Co between gases by 0.45 eV on average, or 18% (HSE06 by 0.30 eV). The scale of Zr is set in a metallic crystal, and carries over to other materials less well. On such scales r²SCAN's binding energies of gases were off from measurements by -0.1 to +0.1 eV for Sn, -1.2 to -0.3 eV for Ti, -1.1 to -0.3 eV for Cr, +0.3 to +0.4 eV for Fe and +0.2 to +0.9 eV for Co (at most 0.3%), and no other element was tested. A distance between such a line and another element's has that error too, and shifts between like compounds should be surer. On the molecules by which we chose the PAW files, r²SCAN's shifts differed on average from those of all-electron PySCF, whose whole core relaxes, by 0.03 eV for O (2%; 8 molecules; 0.05 eV in the final-state part alone) and 0.05 eV for Zr (2%; 4 molecules; 0.05 eV in the final-state part alone). In tests on a few insulators and semiconductors, a line moved by 0.03 eV on average and 0.16 at most with the holes twice as far apart, at the same coverage (21 holes, in PBEsol); by 0.03 eV on average and 0.10 at most with a thicker slab (9 holes, in PBEsol); by 0.01 eV on average and 0.08 at most with a finer k-mesh (15 holes, in PBEsol); by 0.03 eV on average and 0.13 at most with a cutoff of 600 eV and exact projectors (9 holes, in r²SCAN). Between our thin slabs of one compound, the distance of the substrate's own lines from each other varies by up to about 0.4 eV (0.7 in SrTiO₃). No shift of a surface species from a free molecule was checked against measurements, and such a one also has the error of the face's vacuum level. The lines are for this coverage, and include the field of the species in the other cells. In three PBEsol tests outside metals, a quarter of the coverage moved a line by 0.14 to 0.37 eV, or 14 to 27% of the species' change to the vacuum level. A line also depends on its structure: bonds 0.02 Å shorter moved one molecule's Hf 4f by 0.22 eV.", "substrate": {"about": "Its own lines are of a hole on one atom near the clean slab's middle, which is only 4 Å under its outermost atoms, moved by their initial-state shifts to the mean of that element's atoms there.", "binding_energy_eV": {"Zr 3d5/2": {"r²SCAN": 186.73, "HSE06": 186.76, "PBEsol": 186.43}, "O 1s": {"r²SCAN": 535.15, "HSE06": 535.18, "PBEsol": 535.34}}, "standard_deviation_of_those_atoms'_levels_in_r²SCAN_eV": {"Zr": 0.09, "O": 0.29}, "electronic_permittivity_in_the_slab's_middle_in_r²SCAN": 4.9, "change_of_the_vacuum_level_from_the_clean_face's_in_r²SCAN_eV": -0.19}, "lines": [{"line": "O 1s", "atom": "O1", "which_is": "O in H2O, bonded to 2 H, and to Zr of the surface", "atoms_like_it_with_itself": 1, "bond_lengths_ang": {"H": [0.96, 1.04], "surface Zr": [2.26]}, "hydrogen_bonds": ["donated to O, 1.51 Å from the H"], "height_over_the_clean_face's_outermost_heavy_atom_ang": 0.7, "binding_energy_eV": {"r²SCAN": 538.2, "HSE06": 538.21, "PBEsol": 538.16}, "shifts": [{"from": "the substrate's own line", "eV": {"r²SCAN": 3.05, "HSE06": 3.03, "PBEsol": 2.82}, "initial-state_part_in_r²SCAN_eV": 1.21, "final-state_part_in_r²SCAN_eV": 1.84}, {"from": "free H2O's O bonded to 2 H", "eV": {"r²SCAN": -1.7, "HSE06": -1.69, "PBEsol": -1.74}, "initial-state_part_in_r²SCAN_eV": 1.02, "final-state_part_in_r²SCAN_eV": -2.72}], "in_r²SCAN": {"bader_charge_without_and_with_the_hole_e": [-1.33, -0.82], "species'_gain_of_bader_electrons_with_the_hole": 0.24, "correction_for_the_hole's_images_already_included_eV": 2.35}}, {"line": "Zr 3d5/2", "atom": "Zr2", "which_is": "surface Zr bonded to 6 O, and to O of the species", "atoms_like_it_with_itself": 1, "bond_lengths_ang": {"O": [2.1, 2.13, 2.13, 2.14, 2.18, 2.21], "species O": [2.26]}, "height_over_the_clean_face's_outermost_heavy_atom_ang": -1.3, "binding_energy_eV": {"r²SCAN": 186.81, "HSE06": 186.86, "PBEsol": 186.49}, "shifts": [{"from": "the substrate's own line", "eV": {"r²SCAN": 0.08, "HSE06": 0.09, "PBEsol": 0.07}, "initial-state_part_in_r²SCAN_eV": -0.04, "final-state_part_in_r²SCAN_eV": 0.12}], "in_r²SCAN": {"bader_charge_without_and_with_the_hole_e": [2.66, 2.71], "correction_for_the_hole's_images_already_included_eV": 2.1}}], "agreement_of_the_functionals": {"shifts_whose_sign_they_agree_on": 2, "shifts_whose_sign_they_disagree_on": 0, "other_shifts_within_0.1_eV_of_zero_in_one_or_more": 1, "their_mean_span": "0.11 eV, or 7% of the shifts' mean size"}, "clean_face's_top_atoms'_binding_energies_in_r²SCAN_eV": ["O bonded to 2 Zr, 0.0 Å deep: 534.21", "Zr bonded to 6 O, 1.4 Å deep: 186.75", "O bonded to 3 Zr, 0.4 Å deep: 534.88", "Zr bonded to 7 O, 1.4 Å deep: 186.50", "O bonded to 4 Zr, 2.1 Å deep: 535.05", "O bonded to 3 Zr, 0.9 Å deep: 534.73", "O bonded to 3 Zr, 2.5 Å deep: 534.99"], "structure": {"about": "In Å, with z along the outward normal. The atoms with lines are numbered, and the rest of the species and the slab's nearest atoms follow.", "cell_ang": [[11.97, 0.0, 0.0], [-4.981, 11.115, 0.0], [0.0, 0.0, 21.0]], "atoms": ["O1 0.00 0.00 0.00", "Zr2 0.35 0.86 -2.07", "H 0.82 -0.21 0.47", "H -0.52 -0.89 -0.16", "O -1.27 -2.08 -0.71", "O -1.67 0.30 -2.00", "O 1.55 2.43 -2.84", "O 0.79 -1.14 -2.68", "O -0.79 2.64 -1.75", "O 2.35 0.45 -1.30", "O -0.01 0.80 -4.25", "Zr -2.89 -1.34 -1.67", "Zr -0.22 -3.07 -2.18", "O 1.64 -3.13 -1.16", "Zr 1.13 -1.03 -4.77", "Zr -2.81 2.09 -1.92", "Zr 2.86 -1.59 -1.90", "Zr 1.29 2.41 -5.00", "Zr 0.43 4.33 -2.14", "Zr 3.47 2.36 -1.64", "O 2.43 0.54 -4.94"]}, "run_times": ["the ground state of a slab in VASP, in PBEsol and then r²SCAN and then HSE06, with its answer to a field (111 atoms): 2,150 s on 16 vCPUs (Intel Xeon).", "a core hole of a slab in VASP, in PBEsol and then r²SCAN and then HSE06, 2 runs (111 atoms): 1,173 to 1,604 s each on 16 vCPUs (AMD EPYC, Intel Xeon)."]}